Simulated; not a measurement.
{"material": "amorphous SiO₂/largely crystalline HfO₂ with an oxide layer of 50% Mg and 50% V, at 3.6×10¹⁴ cations/cm²", "family": "thinner and thicker dipole layers between amorphous silica and largely crystalline hafnia", "design": {"dopant": "V", "codopant": "Mg", "share": 50, "cations": 4}, "added_cations_1e14_per_cm2": {"Mg": 1.81, "V": 1.81}, "method": "Learned potentials made this structure. NEP89 quenched the two films, and PET-MAD relaxed them, and then, with every mass set to 25 u, melted the middle of the stack at 5000 K, held it at 3200 K for 4.5 ps, cooled it to 1400 K in 9 ps and then to 100 K, and relaxed it. r²SCAN at 500 eV (PAW, Γ point, dipole correction) then relaxed it for up to 12 steps, towards 0.12 eV/Å. Atoms tagged 0 stayed where the potentials put them, and those tagged 2 moved as one body. The undoped stacks' and crystalline oxides' values were calculated beforehand in the DFT code, with the same PAW files. A threshold shift is the vacuum step of a blank, which is the same stack with a layer of HfO₂, less this stack's. The blank's layer has as many cations as this one. What HSE06 adds to the blank is taken from a blank with eight. No cell was tested for whether bonds still join the silica to the hafnia.", "check_against_measurements": "At this dose the method failed its check. With La, Al and Y, mean shifts from the blank were 0.165 V off, where predicting no shift gives 0.166, though the three came out in the measured order. From the stack with no layer, which wasn't the check's zero, they were 0.05 V off. The measured values were interpolated or scaled from other doses, and the other elements and quantities are unchecked at this one. Measured with Mg alone, in other stacks: −0.2 V (Ritzenthaler et al., ICICDT 2015) and −0.5 V (Sato et al., VLSI Symposium 2008), both at unknown doses. No measured shift was compared for V.", "limits": "There is no silicon channel, gate metal or fixed charge, and the layer was put at the interface by hand. The potentials have no explicit long-range electrostatics. PET-MAD's energies favour large dipoles more than r²SCAN's do, so it probably exaggerates differences between layers. The slab's free faces can set its gap. The melt's height is fixed by an assumed volume for each oxide, which the added thickness mostly repeats.", "note": "This is one small glass. Its step scatters from glass to glass by 0.6 to 1.2 V, depending on the layer, so only the mean of many is a prediction. A state's shares are as the DFT code divides it among the atoms, and another division would give other shares.", "zero_of_the_shifts": "The blank only adds HfO₂ to HfO₂, which should shift nothing, yet its vacuum step lies 0.21 ± 0.05 V from that of the stack with no layer, for an unknown cause. So the zero of these shifts is unsure by about that much, and those from the blank were mostly more negative than the measured ones. This layer's mean shift is negative from the blank and positive from the stack with no layer, so the calculation doesn't show which way it moves a threshold.", "threshold_shift_of_all_cells_V": {"mean": -0.188, "standard_error": 0.069, "cells": 125, "mean_from_the_stack_with_no_layer": 0.022}, "r2SCAN": {"vacuum_step_hafnia_less_silica_eV": -2.044, "slab_gap_eV": 1.881, "highest_filled_state_shares": {"O": 0.95, "Si": 0.03, "Hf": 0.01, "V": 0.0, "Mg": 0.01}, "lowest_empty_state_shares": {"O": 0.28, "Si": 0.01, "Hf": 0.03, "V": 0.69, "Mg": 0.0}, "threshold_shift_V": 0.668, "largest_force_left_eV_per_angstrom": 0.098, "dopants": {"Mg": {"effective_coordination_number": 3.92, "oxygen_bond_angstrom": 2.007, "share_of_its_oxygens_on_Si": 0.33, "share_of_its_oxygens_on_Hf": 0.67}, "V": {"effective_coordination_number": 3.83, "oxygen_bond_angstrom": 1.716, "share_of_its_oxygens_on_Si": 0.25, "share_of_its_oxygens_on_Hf": 0.75}}, "Si_O_Si_bridges": 44, "oxygens_on_one_Si": 8, "O_O_bonds": 0}, "structure_from_the_learned_potentials": {"cell_angstrom": [10.5, 10.5, 27.0], "elements": "O O O O Si O O Si O O O Si O O Si O O Si O O O O O O O O O O Si O Si O Si O O Si O Si O O O O Si O Si O O Si O O Si Si Si O O Si O O O O O Si Si O Si Si O Si Si Si O O O O O O O O O O Hf Hf Hf Hf Hf O Hf O O Hf Hf O O O O O O O O Hf O O O Hf Hf O Hf O O Hf Hf O Hf O O Hf O O O O O O Hf O O Hf Hf Hf O O Hf Hf Hf O Hf O O O O O O O O O O O O O O V V Mg O O Mg", "tags": "01000010101100001000110010110110011101110110101010101000111111100011011021212121222121112212122222112212122111122221211112211211211122221111122111111111111", "positions_angstrom": [[1.927, 1.31, 7.422], [9.142, 8.992, 12.348], [3.949, 4.829, 5.651], [0.362, 1.265, 5.301], [1.901, 1.433, 5.789], [4.692, 8.739, 5.167], [7.692, 6.138, 12.06], [2.369, 4.428, 5.781], [2.687, 2.468, 13.455], [0.579, 6.617, 7.225], [0.454, 6.762, 12.119], [6.847, 6.209, 10.701], [9.398, 4.539, 7.002], [5.057, 4.369, 7.852], [8.849, 8.543, 5.846], [2.846, 0.21, 5.275], [1.496, 9.01, 11.531], [0.757, 1.27, 8.538], [10.086, 7.746, 5.125], [2.122, 8.178, 5.646], [0.052, 0.572, 11.493], [10.389, 4.132, 11.656], [7.41, 8.107, 5.214], [7.438, 3.297, 8.227], [5.094, 2.501, 9.713], [5.612, 6.641, 6.46], [4.709, 7.874, 9.164], [2.549, 6.967, 10.414], [5.364, 5.053, 6.421], [2.406, 3.881, 11.131], [4.59, 1.098, 10.471], [6.166, 9.104, 7.285], [8.04, 3.655, 6.75], [4.25, 4.567, 13.22], [0.411, 4.992, 9.351], [8.9, 8.206, 9.118], [9.86, 1.13, 7.734], [1.469, 0.057, 10.85], [2.934, 0.834, 10.86], [0.756, 2.474, 9.601], [2.357, 2.89, 5.227], [8.729, 9.671, 9.84], [0.222, 5.234, 12.808], [6.804, 4.389, 5.94], [2.839, 3.979, 12.736], [1.598, 4.3, 7.236], [3.992, 8.811, 11.616], [5.981, 8.136, 5.977], [7.93, 0.841, 11.85], [1.528, 5.65, 5.026], [6.65, 1.048, 12.888], [9.491, 1.085, 6.147], [6.014, 3.669, 8.997], [8.904, 10.156, 5.695], [3.611, 9.394, 7.473], [0.962, 7.053, 5.707], [1.677, 4.895, 13.4], [10.406, 7.708, 9.68], [7.706, 7.175, 9.642], [1.101, 10.379, 9.292], [6.561, 4.752, 10.061], [9.046, 10.253, 11.4], [4.11, 7.531, 10.615], [8.875, 8.168, 7.421], [4.966, 9.235, 8.364], [0.256, 5.11, 7.74], [5.313, 6.618, 11.186], [0.908, 3.85, 10.422], [3.306, 9.262, 5.873], [1.058, 7.546, 10.796], [5.067, 10.464, 9.398], [8.444, 2.309, 5.927], [2.554, 6.491, 21.912], [2.694, 0.087, 18.218], [2.55, 1.242, 21.915], [4.601, 10.273, 16.501], [6.051, 8.931, 21.97], [4.008, 2.38, 15.932], [4.298, 1.281, 19.96], [6.584, 10.237, 13.859], [9.552, 5.12, 20.44], [4.302, 2.534, 21.545], [0.803, 7.783, 21.542], [0.694, 4.113, 17.418], [7.8, 7.784, 21.542], [6.737, 5.188, 14.943], [0.915, 7.216, 17.958], [9.162, 7.969, 14.904], [7.801, 1.284, 19.96], [0.802, 2.533, 21.543], [0.86, 0.991, 17.794], [2.552, 8.931, 21.974], [3.365, 7.092, 13.482], [0.803, 4.005, 20.154], [0.798, 1.282, 19.958], [2.552, 3.682, 21.972], [9.55, 6.488, 21.912], [7.799, 6.533, 19.958], [6.038, 5.633, 18.291], [2.805, 9.276, 16.222], [6.05, 6.49, 21.912], [9.552, 3.679, 21.966], [2.788, 7.917, 17.786], [2.554, 10.37, 20.445], [9.107, 8.995, 16.626], [6.051, 1.241, 21.915], [6.051, 5.12, 20.441], [5.328, 1.022, 11.883], [1.805, 0.767, 15.792], [7.883, 6.352, 17.92], [4.56, 1.306, 17.763], [7.801, 9.256, 20.154], [6.052, 10.37, 20.445], [9.552, 8.928, 21.966], [6.052, 3.682, 21.969], [6.048, 9.183, 15.37], [4.299, 6.531, 19.955], [0.725, 9.112, 16.853], [4.445, 7.639, 16.036], [1.971, 2.632, 17.95], [9.444, 5.061, 18.31], [4.301, 4.004, 20.155], [4.301, 7.782, 21.542], [7.771, 10.478, 16.302], [9.624, 5.38, 13.927], [7.802, 2.534, 21.543], [7.942, 6.484, 13.962], [7.866, 1.362, 17.77], [4.302, 9.254, 20.156], [2.384, 5.356, 18.343], [4.852, 6.044, 14.535], [4.136, 6.297, 17.663], [9.553, 10.369, 20.443], [0.805, 9.256, 20.156], [2.552, 5.119, 20.442], [7.801, 4.006, 20.153], [6.152, 0.271, 18.432], [1.372, 3.46, 15.579], [6.3, 2.478, 17.176], [7.278, 7.881, 16.735], [9.82, 2.427, 17.404], [9.552, 1.237, 21.915], [0.801, 6.53, 19.958], [9.408, 7.726, 18.16], [0.667, 5.966, 16.55], [4.271, 5.06, 16.15], [4.094, 9.501, 14.296], [9.517, 0.022, 18.301], [6.65, 2.334, 13.809], [3.127, 8.694, 13.199], [2.479, 2.275, 15.183], [10.482, 8.396, 13.5], [1.696, 8.92, 14.292], [6.199, 7.576, 14.115], [5.978, 3.271, 15.312]]}, "structure_after_r2SCAN": {"cell_angstrom": [10.5, 10.5, 27.0], "elements": "O O O O Si O O Si O O O Si O O Si O O Si O O O O O O O O O O Si O Si O Si O O Si O Si O O O O Si O Si O O Si O O Si Si Si O O Si O O O O O Si Si O Si Si O Si Si Si O O O O O O O O O O Hf Hf Hf Hf Hf O Hf O O Hf Hf O O O O O O O O Hf O O O Hf Hf O Hf O O Hf Hf O Hf O O Hf O O O O O O Hf O O Hf Hf Hf O O Hf Hf Hf O Hf O O O O O O O O O O O O O O V V Mg O O Mg", "tags": "01000010101100001000110010110110011101110110101010101000111111100011011021212121222121112212122222112212122111122221211112211211211122221111122111111111111", "positions_angstrom": [[1.927, 1.31, 7.422], [9.14, 8.977, 12.273], [3.949, 4.829, 5.651], [0.362, 1.265, 5.301], [1.901, 1.433, 5.789], [4.692, 8.739, 5.167], [7.699, 6.038, 12.01], [2.369, 4.428, 5.781], [2.635, 2.377, 13.285], [0.579, 6.617, 7.225], [0.492, 6.699, 12.036], [6.856, 6.179, 10.657], [9.398, 4.539, 7.002], [5.057, 4.369, 7.852], [8.849, 8.543, 5.846], [2.846, 0.21, 5.275], [1.512, 8.966, 11.475], [0.757, 1.27, 8.538], [10.086, 7.746, 5.125], [2.122, 8.178, 5.646], [0.069, 0.548, 11.475], [10.461, 4.057, 11.644], [7.41, 8.107, 5.214], [7.438, 3.297, 8.227], [5.073, 2.484, 9.654], [5.612, 6.641, 6.46], [4.74, 7.818, 9.071], [2.549, 6.926, 10.298], [5.364, 5.053, 6.421], [2.465, 3.881, 11.022], [4.577, 1.101, 10.431], [6.166, 9.104, 7.285], [8.04, 3.655, 6.75], [4.34, 4.405, 13.079], [0.416, 4.999, 9.35], [8.89, 8.214, 9.102], [9.86, 1.13, 7.734], [1.472, 0.033, 10.815], [2.927, 0.821, 10.811], [0.75, 2.463, 9.591], [2.357, 2.89, 5.227], [8.724, 9.69, 9.801], [0.305, 5.181, 12.763], [6.804, 4.389, 5.94], [2.889, 3.897, 12.624], [1.598, 4.3, 7.236], [3.983, 8.797, 11.43], [5.981, 8.136, 5.977], [7.942, 0.859, 11.824], [1.528, 5.65, 5.026], [6.633, 1.032, 12.834], [9.491, 1.085, 6.147], [6.009, 3.652, 8.977], [8.904, 10.156, 5.695], [3.611, 9.394, 7.473], [0.962, 7.053, 5.707], [1.784, 4.864, 13.325], [10.396, 7.708, 9.643], [7.71, 7.172, 9.63], [1.09, 10.36, 9.265], [6.56, 4.719, 10.047], [9.045, 10.259, 11.361], [4.119, 7.469, 10.501], [8.875, 8.168, 7.421], [4.966, 9.235, 8.364], [0.256, 5.11, 7.74], [5.318, 6.589, 11.124], [0.943, 3.839, 10.379], [3.306, 9.262, 5.873], [1.068, 7.503, 10.713], [5.083, 10.442, 9.406], [8.444, 2.309, 5.927], [2.355, 6.215, 21.611], [2.499, -0.161, 17.945], [2.351, 0.966, 21.614], [4.425, 10.073, 16.257], [5.852, 8.655, 21.669], [3.79, 2.199, 15.76], [4.1, 1.005, 19.659], [6.509, 10.137, 13.661], [9.353, 4.844, 20.139], [4.103, 2.259, 21.244], [0.604, 7.507, 21.241], [0.473, 3.857, 17.123], [7.602, 7.508, 21.241], [6.803, 5.164, 15.081], [0.727, 6.99, 17.691], [9.099, 7.856, 14.755], [7.602, 1.008, 19.659], [0.603, 2.257, 21.242], [0.662, 0.72, 17.486], [2.353, 8.656, 21.673], [3.461, 6.955, 13.165], [0.604, 3.729, 19.853], [0.599, 1.007, 19.657], [2.353, 3.407, 21.671], [9.352, 6.212, 21.611], [7.6, 6.258, 19.656], [5.841, 5.373, 18.024], [2.66, 9.044, 15.995], [5.851, 6.214, 21.611], [9.353, 3.403, 21.664], [2.615, 7.658, 17.523], [2.355, 10.094, 20.144], [8.91, 8.808, 16.494], [5.852, 0.966, 21.614], [5.853, 4.844, 20.14], [5.314, 1.08, 11.839], [1.623, 0.539, 15.483], [7.659, 6.057, 17.55], [4.368, 1.086, 17.523], [7.602, 8.981, 19.853], [5.853, 10.094, 20.144], [9.353, 8.652, 21.665], [5.853, 3.406, 21.668], [5.941, 9.077, 15.145], [4.101, 6.256, 19.654], [0.546, 8.928, 16.649], [4.288, 7.411, 15.779], [1.763, 2.369, 17.616], [9.218, 4.769, 18.008], [4.102, 3.729, 19.854], [4.102, 7.506, 21.241], [7.574, 10.287, 16.064], [9.68, 5.317, 13.85], [7.603, 2.259, 21.242], [7.966, 6.352, 13.91], [7.663, 1.182, 17.504], [4.103, 8.979, 19.855], [2.223, 5.07, 18.041], [4.866, 5.944, 14.345], [3.946, 6.031, 17.392], [9.354, 10.094, 20.142], [0.607, 8.98, 19.855], [2.353, 4.844, 20.141], [7.602, 3.73, 19.852], [5.964, 0.024, 18.148], [1.089, 3.241, 15.27], [6.077, 2.308, 17.042], [7.097, 7.724, 16.54], [9.614, 2.16, 17.122], [9.353, 0.962, 21.614], [0.602, 6.255, 19.657], [9.22, 7.42, 17.899], [0.488, 5.729, 16.304], [4.252, 4.808, 15.875], [4.026, 9.397, 14.052], [9.304, -0.219, 18.036], [6.606, 2.254, 13.846], [3.099, 8.547, 12.976], [2.278, 2.09, 14.979], [10.444, 8.29, 13.398], [1.685, 8.598, 14.169], [6.2, 7.448, 13.934], [5.734, 3.218, 15.25]]}, "run_times": ["melt and quench of 2 cells with the learned potential PET-MAD, 64 runs (155 atoms): 1,816 to 5,618 s each on 4 vCPUs (AMD EPYC, Intel Xeon).", "r²SCAN relaxation, 128 runs (155 atoms): 90 to 798 s each on 16 vCPUs (AMD EPYC, Intel Xeon).", "HSE06 single point, 4 runs (155 atoms): 434 to 780 s each on 16 vCPUs (AMD EPYC)."]}